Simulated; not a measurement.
{"material": "amorphous Al₀.₆Si₀.₄O₁.₇ on InAlAs₂", "family": "amorphous insulators on silicon, germanium and other cubic channels", "design": {"channel": "InAlAs2", "host": "Al", "guest": "Si", "share": 0.4, "nitrogen": 0}, "what": "band alignment of amorphous Al₀.₆Si₀.₄O₁.₇ and InAlAs₂(001), as the mean of 10 stacks", "method": "A stack is periodic, with two abrupt interfaces on InAlAs₂(001), and has no native oxide, interlayer, hydrogen or fixed charge. Both of the channel's faces end in Al and In. The insulator has just enough extra anions to take the electrons of the faces' cut bonds. The channel is an unstrained, ordered cell of eight atoms, and not a random alloy. The insulator was melted and quenched between the faces by the learned potential PET-MAD, with every mass set to 25 u, under restraints that keep the channel whole, its back bonds free of anions, the anions apart and the film unpolarised. Then r²SCAN relaxed it for up to about eight steps at one k-point, with the channel's inner planes held, and lined up the two sides by the potentials at their atoms. The insulator's edges are medians over 6 cells of the glass alone, which PET-MAD quenched and r²SCAN relaxed. They are from PBE0 with 1/ε∞ of exact exchange, in one snapshot of PET-MAD's zero-point and 300 K vibrations. The channel's edges are HSE06's at r²SCAN's lattice, with the valence edge raised as spin–orbit coupling raises r²SCAN's. The code is our DFT code, but for the channel's lattice and spin–orbit shift and the glass's ε∞, which are VASP's. The optical permittivity is from r²SCAN in VASP.", "check_against_measurements": {"summary": "This method failed its check, against internal photoemission from one group on 12 channels and photoemission from seven groups on silicon. Between channels, a change in the insulator's conduction edge over the channel's valence edge was 0.68 eV off (root mean square), where 0.5 was allowed and predicting no change gives 0.70. A change of insulator was 0.69 eV off for electrons, against 0.64, and 0.87 for holes, against 0.92. Without silica, both were about twice as far off as predicting no change. Against internal photoemission, the conduction edges of insulators other than silica lay 0.5 eV too low on silicon, on average, and 0.5 eV too high on germanium. Barriers for holes were 0.7 eV too high on average, and Al₂O₃'s and HfO₂'s on silicon 0.9 to 2.3 eV too high. Nine of the alloy channels weren't compared, SiGe among them. The channel's gap, which the barrier for electrons subtracts, is unchecked, as are the density, the permittivity and the bonds.", "properties": {}}, "caveats": ["The potential feels no long-range field, and it sets where the ions near the interface end up, and so the interface's dipole. Melting eight pairs again in r²SCAN moved their mean barriers by up to 0.7 eV, and the standard errors leave that out.", "A stack has a gap if r²SCAN gives it over 0.3 eV at its one k-point. The others are averaged in, and the mean is unsound if they are the majority.", "By our own rule, a cell is partly crystallised if its cations' strongest Bragg peak is over half a perfect crystal's. Glassy ones have 0.15 to 0.4 of it, and some lie between.", "The hybrid's gaps of these glasses can miss those of real films by about 2 eV either way. Silica's is 9.9 eV against a measured 8.9 (Afanas'ev and Stesmans, 2000)."], "against_photoemission": "This very pair wasn't compared. In the check's Al₂O₃ on InAlAs₂, the insulator's conduction edge over the channel's valence edge is 0.50 eV below one group's measured value, and the barrier for holes is 1.56 eV above what follows from that group's gap of the insulator. This design may miss by another amount.", "percent_of_stacks_with_a_gap": 100.0, "channel_gap_ev": 1.361, "values": {"electron_barrier_ev": 2.585, "hole_barrier_ev": 4.193, "insulator_gap_ev": 8.139, "density_g_cm3": 2.423, "optical_permittivity": 2.313}, "standard_errors_of_sampling": {"electron_barrier_ev": 0.168, "hole_barrier_ev": 0.155, "insulator_gap_ev": 0.098, "density_g_cm3": 0.053, "optical_permittivity": 0.035}, "standard_deviation_between_stacks_ev": 0.48, "with_the_glass_edges_from": {"r2scan": {"electron_barrier_ev": 1.604, "hole_barrier_ev": 1.853}, "hse06": {"electron_barrier_ev": 1.846, "hole_barrier_ev": 2.719}, "dielectric_dependent_pbe0_at_rest": {"electron_barrier_ev": 2.748, "hole_barrier_ev": 4.333}}, "partly_crystallised_but_counted_with_the_rest": {"stacks": "0 of 10", "cells_of_the_glass": "0 of 6"}, "definitions": "The barrier for holes is the channel's valence edge less the insulator's, and that for electrons is the insulator's conduction edge less the channel's. By our own rule, the glass's valence edge passes over one filled level for every 20 anions, which in oxides usually puts it 0.2 to 0.7 eV under the highest, and with nitrogen can put it further. Its conduction edge passes over up to as many empty levels that are spread over fewer than ten atoms.", "run_times": ["r²SCAN and HSE06 on the channel's crystal in our DFT code (8 atoms): 322 s on 16 vCPUs (Intel Xeon).", "melt, quench and vibrations of the glass with PET-MAD, 6 runs (116 atoms): 2,317 to 2,415 s each on 4 vCPUs (AMD EPYC).", "r²SCAN relaxation of the glass in our DFT code, 6 runs (116 atoms): 118 to 211 s each on 16 vCPUs (AMD EPYC, Intel Xeon).", "levels of the glass in our DFT code, once with HSE06 and twice with dielectric-dependent PBE0, 6 runs (116 atoms): 167 to 314 s each on 16 vCPUs (AMD EPYC, Intel Xeon).", "melt and quench of the insulator on the channel with PET-MAD, 10 runs (262 atoms): 750 to 1,568 s each on 16 vCPUs (AMD EPYC, Intel Xeon).", "r²SCAN relaxation of the stack in our DFT code, 10 runs (262 atoms): 195 to 377 s each on 16 vCPUs (AMD EPYC, Intel Xeon)."]}